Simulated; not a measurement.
{"formula": "NH4HCO2", "space_group": "Pc", "property": "electric field gradients and quadrupole couplings", "method": {"name": "r²SCAN+rVV10", "program": "dft", "known_error": "In our tests on 74 crystals, 83 quadrupole couplings of various elements lay typically 10% from the measured ones, and within 25% four times in five, though small ones can be far off."}, "notes": ["The gradients are for atoms at rest. Vzz is the tensor's principal value of largest size. A coupling is the size of eQVzz/h, for the isotope's tabulated quadrupole moment Q (Stone, IAEA, INDC(NDS)-0833, 2021). A site's number counts its element's sites in the structure's order.", "Our tests had no ²H, and no ¹⁴N in a molecule. Where water or a CH₃, NH₃ or NH₄ group turns, a measured coupling is an average, and can be far smaller.", "The remaining notes are on the crystal's structure and ground state.", "In a crystal of molecules, the gap in r²SCAN+rVV10 was typically 35 to 45% narrower than by G₀W₀ in our tests."], "values": {"sites": {"C": {"Vzz_1e21_V_per_m2": 4.12, "asymmetry": 0.38}, "H1": {"Vzz_1e21_V_per_m2": 2.44, "asymmetry": 0.03, "isotope": "2H", "quadrupole_coupling_size_MHz": 0.168, "highest_NQR_line_MHz": 0.128}, "H2": {"Vzz_1e21_V_per_m2": 2.81, "asymmetry": 0.02, "isotope": "2H", "quadrupole_coupling_size_MHz": 0.194, "highest_NQR_line_MHz": 0.146}, "H3": {"Vzz_1e21_V_per_m2": 2.41, "asymmetry": 0.01, "isotope": "2H", "quadrupole_coupling_size_MHz": 0.166, "highest_NQR_line_MHz": 0.125}, "H4": {"Vzz_1e21_V_per_m2": 2.48, "asymmetry": 0.01, "isotope": "2H", "quadrupole_coupling_size_MHz": 0.171, "highest_NQR_line_MHz": 0.129}, "H5": {"Vzz_1e21_V_per_m2": 2.62, "asymmetry": 0.0, "isotope": "2H", "quadrupole_coupling_size_MHz": 0.181, "highest_NQR_line_MHz": 0.136}, "O1": {"Vzz_1e21_V_per_m2": -12.3, "asymmetry": 0.46, "isotope": "17O", "quadrupole_coupling_size_MHz": 7.64, "highest_NQR_line_MHz": 2.21}, "O2": {"Vzz_1e21_V_per_m2": -12.3, "asymmetry": 0.48, "isotope": "17O", "quadrupole_coupling_size_MHz": 7.6, "highest_NQR_line_MHz": 2.19}, "N": {"Vzz_1e21_V_per_m2": 0.41, "asymmetry": 0.67, "Vzz_axis": "towards a neighbouring H", "isotope": "14N", "quadrupole_coupling_size_MHz": 0.203, "highest_NQR_line_MHz": 0.186}}}, "structure": {"cell": {"a": 3.577, "b": 4.654, "c": 9.025, "beta": 89.22}, "sites": [["C", "2a", 0, 0.1224, 0], ["H", "2a", 0.0095, 0.06, 0.4209], ["H", "2a", 0.3196, 0.4042, 0.2006], ["H", "2a", 0.334, 0.237, 0.6708], ["H", "2a", 0.6471, 0.3917, 0.7875], ["H", "2a", 0.6713, 0.4607, 0.603], ["O", "2a", 0.0797, 0.0719, 0.1328], ["O", "2a", 0.9093, 0.3646, 0.9499], ["N", "2a", 0.493, 0.4194, 0.6919]], "relaxed_in": "r²SCAN+rVV10", "starting_structure": "a calculated one from the Materials Project"}, "ground_state": {"method": "r²SCAN+rVV10", "program": "dft", "energy_above_hull_meV_per_atom": 56, "magnetic_order": "none"}, "notes_on_the_results": {"notes": ["By Löwdin's projections, N's p orbital along the axis of Vzz holds 1.41 electrons, and the two across it 1.42 each on average. These counts move charge from anions to cations, so they compare only between sites with like neighbours, and to about 0.03 electron. In our tests an imbalance of under 0.2 electron followed the gradient poorly."]}, "run_times": {"this_property": ["r²SCAN+rVV10 single point with electric field gradients (18 atoms, 252 k-points): 7 s on 16 vCPUs (AMD EPYC).", "r²SCAN+rVV10 single point (18 atoms, 252 k-points): 9 s on 16 vCPUs (AMD EPYC).", "Together these used 4.3 vCPU-minutes."]}}